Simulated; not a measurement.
{"formula": "La2CoGaSn", "space_group": "P4/mmm", "property": "orbital make-up of the electronic states", "method": {"name": "r²SCAN, with Löwdin's projections of the states", "program": "our DFT code", "known_error": "In our tests on 61 crystals, our DFT code and VASP agreed within 0.05 eV on a centre and 1 point on a share nine times in ten, but another choice of orbitals often changes a share by 10 to 60% of itself, and typically moves a centre by 0.1 eV, or by 0.3 for an early metal's d and 0.7 for a metal's p."}, "notes": ["Our DFT code projects the states on free atoms' orbitals, made orthogonal by Löwdin's method, and our own script averages over energy, so counts and shares are approximate.", "A shell's centre is the mean energy of the middle 80% of its filled states, over all its element's atoms, and its marks are the means around their 10% and 90% points. Its count includes its share of the bonds, so a formally empty shell has one too.", "Energies are from the Fermi level, and states are counted down to −12 eV, or −17 for La 5d, Ga 4s, Ga 4p, Sn 5s and Sn 5p. A shell may have gaps between its marks, so its centre is a mean and needn't be a level. Weight in a distant band can pull a mark far out, and the centre too.", "Densities of states are of both spins, and are converged to about 5%, except beside narrow peaks and in dips. Those at the Fermi level are averaged over about 0.1 eV, so beside a steep edge they take in its tail.", "The rest of the states lies in shells that aren't named, such as most elements' outer s, or in no orbital, as between the atoms. Most metals' empty p shells aren't projected on, so their neighbours' counts and shares take in part of that weight.", "The d shell of La is wide enough to take in part of the neighbours' states, so its weight in the filled states and at the Fermi level can be too high.", "The f shell of La is empty in the free atom, so its count is mixed in from other states, and its weight in the filled states and at the Fermi level depends much on the projection.", "These states are calculated without spin–orbit coupling, which would split Sn 5p.", "The remaining notes are on the crystal's structure and ground state.", "r²SCAN puts the magnetic metals Cr, Fe and Co too low in energy beside many of their compounds, so one that has been made can seem unstable, most of all where that element is among its competing phases."], "structure": {"cell": {"a": 5.244, "c": 4.643}, "sites": [["La", "2e", 0, 0.5, 0.5], ["Co", "1b", 0, 0, 0.5], ["Ga", "1a", 0, 0, 0], ["Sn", "1c", 0.5, 0.5, 0]], "relaxed_in": "r²SCAN", "starting_structure": "a calculated one from the Alexandria database"}, "values": {"filled_shells": {"La 5d": {"electrons_per_atom": 2.1, "centre_eV": -2.29, "lower_mark_eV": -5.9, "upper_mark_eV": -0.6}, "La 4f": {"electrons_per_atom": 0.2, "centre_eV": -1.36, "lower_mark_eV": -2.8, "upper_mark_eV": -0.3}, "Co 3d": {"electrons_per_atom": 8.0, "centre_eV": -1.97, "lower_mark_eV": -2.7, "upper_mark_eV": -1.0}, "Ga 4s": {"electrons_per_atom": 1.3, "centre_eV": -6.24, "lower_mark_eV": -7.2, "upper_mark_eV": -3.4}, "Ga 4p": {"electrons_per_atom": 2.0, "centre_eV": -2.19, "lower_mark_eV": -4.6, "upper_mark_eV": -0.7}, "Sn 5s": {"electrons_per_atom": 1.4, "centre_eV": -6.69, "lower_mark_eV": -7.4, "upper_mark_eV": -4.8}, "Sn 5p": {"electrons_per_atom": 2.9, "centre_eV": -1.28, "lower_mark_eV": -3.2, "upper_mark_eV": -0.3}}, "states_at_the_fermi_level_per_eV_per_atom": 0.48, "mean_states_per_eV_per_atom_in_ranges_from_the_fermi_level": {"−1.5 to 0 eV": 0.84, "−0.3 to 0 eV": 0.48, "0 to 0.3 eV": 0.48, "0 to 1.5 eV": 0.59}, "shares_at_the_fermi_level_percent": {"La 5d": 40, "Sn 5p": 25, "Ga 4p": 12, "Co 3d": 8, "La 4f": 6, "Ga 4s": 2, "Sn 5s": 1, "the rest": 7}, "states_at_the_fermi_level_per_eV_per_atom_of_its_element": {"La 5d": 0.48, "La 4f": 0.068, "Co 3d": 0.19, "Ga 4s": 0.039, "Ga 4p": 0.28, "Sn 5s": 0.02, "Sn 5p": 0.6}}, "ground_state": {"method": "r²SCAN", "program": "our DFT code", "energy_above_hull_meV_per_atom": 162, "magnetic_order": "none"}, "notes_on_the_results": {"notes": ["Within 1.5 eV of the Fermi level the density of states, per eV and atom and averaged over about 0.1 eV, is highest (1.34) at −0.85 eV. It stays above half of that from −2.93 to −0.58 eV, which reaches beyond those 1.5 eV. Within 1.5 eV of the Fermi level it is lowest (0.45) at +0.10 eV."]}, "run_times": {"this_property": ["Our DFT code, r²SCAN single point with density of states (5 atoms, 392 k-points, 2,366-point k-mesh for the density of states): 31 s on 4 vCPUs (AMD EPYC)."]}}